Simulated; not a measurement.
{"formula": "MgBeSn2As4", "space_group": "I-4", "property": "point defect", "of": {"defect": "As vacancy"}, "method": {"name": "DD-RSH-CAM supercell at one k-point, with the atoms held where r²SCAN+rVV10 left them after a search in PBEsol, and corrected for its size", "program": "VASP 6.6.1, with our DFT code for the band gap and the permittivities, our DFT code for the step to the valence-band top, and pydefect 0.10.1 for the correction", "known_error": "Seven anion vacancies' levels were 0.2 eV from measured ones on average. Any check of this hybrid's levels against measurement, here or in the notes, used r²SCAN's step from the supercell's highest filled level to the valence-band top. None was repeated with the hybrid's own step, which is used here. That step is calculated in our DFT code, and is taken to be the same in VASP."}, "notes": ["Charges from +3 to −1 were calculated, in a supercell of 48 atoms whose images lie 10.9 Å apart. There, at one mean-value k-point, away from Γ, VASP relaxed twelve defect structures with PBEsol, and then, with r²SCAN+rVV10, the best at each charge that the defect held. A relaxation stops, often at its first step in the second functional, once it is predicted to gain under 4 meV more in the first or 8 meV in the second, and that gain is counted. One that runs out of steps may have up to 50 meV left. The size correction (after Kumagai and Oba) uses a static permittivity of 13.0 to 13.3 by axis.", "The remaining notes are on the crystal's structure and ground state.", "With spin–orbit coupling a gap in r²SCAN+rVV10 is usually too narrow, so it needn't be nearer the real one than the gap without."], "caution": "The crystal's structure or ground state is in some doubt; see the notes after the results.", "values": {"host_band_gap_eV": 1.34, "stable_charges": [1, 0, -1], "transition_levels": [{"charges": "+1/0", "above_valence_band_eV": 0.26, "below_conduction_band_eV": 1.07}, {"charges": "0/-1", "above_valence_band_eV": 0.57, "below_conduction_band_eV": 0.76}]}, "structure": {"cell": {"a": 5.787, "c": 11.729}, "sites": [["Mg", "2a", 0, 0, 0], ["Be", "2c", 0, 0.5, 0.25], ["Sn", "2b", 0, 0, 0.5], ["Sn", "2d", 0, 0.5, 0.75], ["As", "8g", 0.2217, 0.273, 0.1341]], "relaxed_in": "r²SCAN+rVV10", "starting_structure": "a calculated one from the Open Quantum Materials Database"}, "ground_state": {"method": "r²SCAN+rVV10", "program": "our DFT code", "energy_above_hull_meV_per_atom": 23, "magnetic_order": "none"}, "notes_on_the_results": {"notes": ["VASP then ran DD-RSH-CAM on three of the defect's structures and on the perfect cell, with the atoms held. Those are the states that were stable in r²SCAN or might become so, and the hybrid hasn't tested any other charge. The valence-band top is the perfect cell's highest level, moved by DD-RSH-CAM's own step from its k-point to the true top, and the gap of 1.3 eV is DD-RSH-CAM's by our DFT code. These values leave out spin–orbit coupling, which narrows the ground state's gap by 0.10 eV. The step from the perfect cell's highest filled level to the valence-band top is 0.42 eV, by two DD-RSH-CAM runs in our DFT code on r²SCAN+rVV10's structures: the perfect supercell at its one k-point, and the crystal's own cell on a k-mesh. Having only one k-point shifts that level, usually downwards through the exact exchange, and counting the step from it cancels that error. DD-RSH-CAM's share of exact exchange falls from 100% at short range to 9% at long range, which is the inverse of the crystal's electronic permittivity, and is half way between at 0.4 Å.", "As the Fermi level rises through the gap, the defect's charge goes from +1 to 0, then −1. (+1/0) lies 0.26 eV above the valence-band top and 1.07 eV below the conduction-band bottom. (0/−1) lies 0.57 eV above the valence-band top and 0.76 eV below the conduction-band bottom.", "Counting from the valence-band top, the study from r²SCAN+rVV10's energies, in HSE06's gap of 1.3 eV, has (+1/0) at 0.15 eV; (0/−1) at 0.49 eV. That puts (+1/0) 1.12 eV and (0/−1) 0.78 eV below HSE06's conduction-band bottom.", "At a charge of +1, its nearest Be (at first 2.28 Å away) moves about 0.55 Å outwards, its nearest Mg (at first 2.57 Å away) moves about 0.25 Å inwards, and its 2 nearest Sn (at first 2.61 to 2.63 Å away) move by up to 0.3 Å inwards. At a charge of 0, with one unpaired electron and 58% of the atoms' spin on two Sn and one As, its nearest Be (at first 2.28 Å away) moves about 0.55 Å outwards, its nearest Mg (at first 2.57 Å away) moves about 0.45 Å inwards, and its 2 nearest Sn (at first 2.61 to 2.63 Å away) move by 0.1 to 0.4 Å inwards. At a charge of −1, its nearest Be (at first 2.28 Å away) moves about 0.55 Å outwards, its nearest Mg (at first 2.57 Å away) moves about 0.6 Å inwards, and its 2 nearest Sn (at first 2.61 to 2.63 Å away) move about 0.3 Å inwards.", "The remaining notes are on the crystal's structure and ground state.", "At its size, the gap in r²SCAN+rVV10 is typically 20 to 40% too narrow, by our tests, and can be under half the real one."]}, "run_times": {"this_property": ["Our DFT code, r²SCAN DFPT permittivity and Born charges with their ground state (8 atoms, 128 k-points, 9×9×9 k-mesh for the density and further k-points of its own for the field's response): 2.8 min on 4 vCPUs (AMD EPYC 9R45).", "Our DFT code, RPA@r²SCAN dielectric matrix at one q-point with its ground state (8 atoms, 4 k-points, 819 empty bands, 150 eV screening cutoff): 15 s on 16 vCPUs (AMD EPYC).", "Our DFT code, DD-RSH-CAM single point (8 atoms, 75 k-points): 56 s on 16 vCPUs (AMD EPYC).", "Our DFT code, DD-RSH-CAM's screened stand-in single point with band energies (8 atoms, 75 k-points, bands at 2 k-points): 69 s on 16 vCPUs (AMD EPYC).", "Our DFT code, r²SCAN single point, 2 runs (8 atoms): 7 s (200 k-points) and 8 s (4×4×4 k-mesh) on 4 vCPUs.", "Our DFT code, r²SCAN single point with band energies, 2 runs (8 atoms, 128 k-points): 10 s (bands at 8 k-points) and 16 s (bands at 97 k-points) on 4 vCPUs.", "Our DFT code, HSE06 single point with band energies (8 atoms, 75 k-points, bands at 2 k-points): 49 s on 16 vCPUs (AMD EPYC).", "Our DFT code, r²SCAN single point with band energies (8 atoms, 5×5×5 k-mesh, bands at 4 k-points): 8 s on 4 vCPUs (Intel Xeon 6975P-C).", "Our DFT code, r²SCAN DFPT Γ-point phonons, permittivity and Born charges with their ground state (8 atoms, 128 k-points, 9×9×9 k-mesh for the density and further k-points of its own for the field's response): 9.2 min on 4 vCPUs (Intel Xeon Platinum 8259CL).", "pydefect, finite-size charge corrections, 13 runs: 2 to 3 s each on 4 vCPUs (AMD EPYC), summing to 32 s.", "Our DFT code, DD-RSH-CAM single point of the perfect supercell for the step to the valence-band top (48 atoms, 1 k-point): 36 s on 16 vCPUs (Intel Xeon).", "Our DFT code, DD-RSH-CAM single point with band edges for the step to the valence-band top (8 atoms, 125 k-points): 48 s on 16 vCPUs (Intel Xeon).", "Its runs, timed or not, include those on the perfect crystal, and the semilocal search for the defect's structures."]}}